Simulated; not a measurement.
{"material": "A monolayer of NbOBr₂, of NbOI₂'s type", "series": ["A monolayer of NbOBr₂: the biaxial strain changes", "A monolayer of NbOBr₂: the strain along x (with y held) changes", "A monolayer of NbOBr₂: the strain along y (with x held) changes", "Monolayers of NbOI₂'s type, with X and Br: the element X changes", "Monolayers of NbOI₂'s type, with Nb and X: the element X changes"], "method": "Plane-wave PAW DFT in VASP, with static nuclei and a dipole correction, for a free-standing layer. It's relaxed in r²SCAN+rVV10 at 700 eV and 8×6 k-points, and everything is relaxed again in each of r²SCAN, PBEsol and LDA. The polar form's lattice is relaxed. HSE06 gives single points on the r²SCAN+rVV10 structures, at 450 eV and 6×4 k-points. Levels are generalised Kohn–Sham ones, on the mesh and the lines of symmetry, or for HSE06 on its mesh and at the main method's edges and valleys. Spin–orbit coupling is left out unless it's named, and starts with spin were tried in r²SCAN+rVV10. The layer's type of structure is assumed, and it may never have been made in that form. The polar form is tested by shaking it and relaxing it again without symmetry, in one cell. A reversal is the same in every cell, on the polar form's lattice. Its path is a climbing-image elastic band without symmetry, by way of the lowest of several forms that lie midway between the polarities. Any other of those that lies under that band's top gets a band too, and the lowest top, to within 1%, is the barrier. It's tested for a lower way beside it, by its curvatures or, if it's a midway form, by a shake. HSE06's barrier is only the highest of its energies at the summits and wells of r²SCAN+rVV10's path, and not its own saddle's. Real layers switch by nuclei and moving walls, so the barrier gives no coercive field or Curie temperature. The FFT grids are set by hand, so that compared runs share them, and VASP warns wherever one is under its accurate size.", "definitions": "The layer has metal–oxygen chains along x, which halogens bridge along y, in a rectangular cell of 8 atoms. Its polar shift is the metals' along x, from midway between their oxygens. The pairing is the difference between the long and short metal–metal distances along y. The polarisation is the dipole per area, from Berry phases on the straight way from no shift, and the effective charge is a metal's share of that dipole over the shift. The barrier is the top of the path over the polar form, with that form's lattice held.", "known_errors": ["Against measurements, r²SCAN+rVV10's mean absolute error, as a share of their mean, is 0.4% for lattice constants (16 values; 8% in changes between like cases, with 15 of 16 the right way; mark met); 21% for polar displacements in the types of NbOI₂ and CuInP₂S₆ (8 values, mostly too low; 33% in changes between like cases, with 5 of 5 the right way; mark missed); 5% for the metals' pairing in NbOI₂'s type (3 values, mostly too high; 16% in changes between like cases, with 3 of 3 the right way; mark met); and it's right on whether one cell is polar, antipolar or centred for 17 of 17 compounds (mark met). The marks are our own, and were set beforehand. Nearly all those measurements are of bulk crystals, and some at room temperature. They don't include the lattices of SnS, SnSe, GeS or GeSe, on which the methods differ far more.", "Polarisations and barriers weren't checked against measurements. In an early sample of these monolayers, r²SCAN+rVV10's barriers differ from the RPA's by 4.6% (4 cases, mostly above, and 8% at worst). A barrier depends steeply on the lattice. Repeats with other shakes and four times the search found no lower form, and moved the relaxed barriers by up to 0.2 meV a cell in SnS, GeSe and In₂Se₃, and 2.5 meV (0.9%) in CuInP₂S₆.", "In an early sample, Quantum ESPRESSO differs from VASP by 0.1% (2 cases, mostly below, and 0.8% at worst) in the polarisation, and 3.0% (2 cases, and 47% at worst) in the barrier. Each such percentage is the sum of the differences' sizes over the sum of the values'. A later case can differ by more than the sample's worst.", "Band edges and gaps weren't checked against measurements. These methods' gaps, HSE06's included, are usually under a free layer's quasiparticle gap."], "verdict": {"r²SCAN+rVV10": "The polar form is a local minimum.", "r²SCAN": "The polar form is a local minimum.", "PBEsol": "The polar form is a local minimum.", "LDA": "It has no polar well of 0.1 meV a cell or more.", "methods_agree_on_whether_it_has_a_stable_polar_form": "no"}, "form_relaxed_from_a_polar_start": {"r²SCAN+rVV10": {"lattice_A": [3.869, 6.999], "thickness_A": 4.21, "polar_shift_A": 0.112, "pairing_A": 0.998}, "r²SCAN": {"lattice_A": [3.885, 7.033], "thickness_A": 4.2, "polar_shift_A": 0.129, "pairing_A": 1.009}, "PBEsol": {"lattice_A": [3.864, 6.966], "thickness_A": 4.17, "polar_shift_A": 0.101, "pairing_A": 0.968}, "LDA": {"lattice_A": [3.814, 6.903], "thickness_A": 4.15, "polar_shift_A": 0.005, "pairing_A": 0.951}, "r²SCAN+rVV10_bonds_A": ["Nb: 1 O at 1.82, 1 O at 2.05, 2 Br at 2.59, 2 Br at 2.68"], "polarisation_pC_per_m": {"r²SCAN+rVV10": 130.0, "r²SCAN": 146.0, "PBEsol": 122.0, "HSE06": 127.0}, "effective_charge_e": {"r²SCAN+rVV10": 9.8, "r²SCAN": 9.6, "PBEsol": 10.2, "HSE06": 9.6}, "gap_eV": {"r²SCAN+rVV10": 1.096, "r²SCAN": 1.121, "PBEsol": 0.8, "PBEsol with spin–orbit coupling": 0.795, "LDA": 0.678, "HSE06": 1.822}, "valence_and_conduction_edges_against_the_vacuum_above_eV": {"r²SCAN+rVV10": [-5.976, -4.88], "r²SCAN": [-5.957, -4.836], "PBEsol": [-5.654, -4.854], "PBEsol with spin–orbit coupling": [-5.645, -4.85], "LDA": [-5.858, -5.179], "HSE06": [-6.425, -4.603]}, "their_places": {"r²SCAN+rVV10": ["X", "Y"], "PBEsol with spin–orbit coupling": ["X", "Y"], "HSE06": ["X", "Y"]}}, "other_forms'_energies_on_that_lattice_meV_per_cell": {"with no polar shift": {"r²SCAN+rVV10": 29.09, "r²SCAN": 48.17, "PBEsol": 19.56, "LDA": 0.0, "HSE06": 66.21}, "with the cell's two metals shifted opposite ways": {"r²SCAN+rVV10": 7.07, "r²SCAN": 8.66, "PBEsol": 5.59, "LDA": "relaxes to no shift"}, "antipolar, with alternate rows of cells reversed": {"r²SCAN+rVV10": 0.6, "r²SCAN": 0.9, "PBEsol": 0.7}}, "other_forms'_energies_on_their_own_lattices_meV_per_cell": {"with no polar shift": {"r²SCAN+rVV10": 14.15, "r²SCAN": 22.9, "PBEsol": 9.32, "LDA": 0.0}, "with the cell's two metals shifted opposite ways": {"r²SCAN+rVV10": 3.78, "r²SCAN": 4.72, "PBEsol": 3.18, "LDA": "relaxes to no shift"}}, "reversal_with_the_lattice_held": {"barrier_meV_per_cell": {"r²SCAN+rVV10": 16.34, "r²SCAN": 26.0, "PBEsol": 11.22, "HSE06": 35.95}, "methods_agree_that_the_top_is_above_the_polar_form": "yes", "route": {"r²SCAN+rVV10": "By the form with the cell's two metals shifted opposite ways, with a top on each side of that.", "r²SCAN": "By the form with the cell's two metals shifted opposite ways, with a top on each side of that.", "PBEsol": "By the form with the cell's two metals shifted opposite ways, with a top on each side of that."}, "r²SCAN+rVV10_path": {"note": "The second half is the first one's image.", "distance_over_all_atoms_A": [0.0, 0.04, 0.08, 0.13, 0.2, 0.25], "energy_meV_per_cell": [0.0, 3.0, 10.5, 16.3, 9.4, 7.1], "polar_shift_A": [0.11, 0.1, 0.08, 0.05, 0.01, 0.0], "bonds_at_the_top_A": ["Nb: 1 O at 1.83, 1 O at 2.04, 1 Br at 2.58, 1 Br at 2.59, 2 Br at 2.68", "Nb: 1 O at 1.93, 1 O at 1.94, 2 Br at 2.59, 2 Br at 2.68"], "largest_force_left_at_the_top_eV_per_A": 0.018}}, "other_forms_in_larger_cells": {"search": "The learned potential PET-MAD relaxed 96 shaken starts in cells of 1×1, 2×1 and 1×2, on the polar form's lattice. r²SCAN+rVV10 then roughly relaxed its lowest other forms, which can lead back to one that is listed above.", "r²SCAN+rVV10": [{"cell": "1×2", "energy_over_the_polar_form_meV_per_cell": 3.0, "space_group_within_0.1_A": "Pm", "size_of_its_step_V": 0.0, "thickness_A": 4.21}, {"cell": "1×1", "energy_over_the_polar_form_meV_per_cell": 7.0, "space_group_within_0.1_A": "P2/m", "size_of_its_step_V": 0.0, "thickness_A": 4.21}]}, "r²SCAN+rVV10_structure_relaxed_from_a_polar_start": {"cell_A": [[3.8692, 0.0, 0.0], [0.0, 6.9988, 0.0], [0.0, 0.0, 19.0]], "fractional_positions": {"Nb": "0.0382 0.7857 0.5000; 0.0382 0.2143 0.5000", "O": "0.5092 0.7791 0.5000; 0.5092 0.2209 0.5000", "Br": "0.0049 0.0000 0.6107; 0.0049 0.0000 0.3893; 0.9986 0.5000 0.5936; 0.9986 0.5000 0.4064"}}, "run_times": ["r²SCAN+rVV10 relaxation in VASP, 6 runs (8 atoms): 572 to 1,854 s each on 16 vCPUs (AMD EPYC, Intel Xeon).", "r²SCAN+rVV10 single point and bands in VASP (8 atoms): 607 s on 32 vCPUs (AMD EPYC).", "r²SCAN+rVV10 relaxation in VASP, 8 runs (8 to 16 atoms): 542 to 1,897 s each on 32 vCPUs (AMD EPYC, Intel Xeon).", "r²SCAN+rVV10 elastic band in VASP, 4 runs (8 atoms): 1,985 to 4,018 s each on 32 vCPUs (AMD EPYC, Intel Xeon).", "r²SCAN+rVV10 Berry phases in VASP (8 atoms): 1,235 s on 32 vCPUs (AMD EPYC).", "r²SCAN relaxation in VASP, 3 runs (8 atoms): 478 to 1,747 s each on 16 vCPUs (AMD EPYC, Intel Xeon).", "r²SCAN single point and bands in VASP (8 atoms): 332 s on 32 vCPUs (AMD EPYC).", "r²SCAN relaxation in VASP, 6 runs (8 to 16 atoms): 349 to 1,872 s each on 32 vCPUs (AMD EPYC, Intel Xeon).", "r²SCAN elastic band in VASP, 4 runs (8 atoms): 2,123 to 3,268 s each on 32 vCPUs (AMD EPYC, Intel Xeon).", "r²SCAN Berry phases in VASP (8 atoms): 818 s on 32 vCPUs (Intel Xeon).", "PBEsol relaxation in VASP, 9 runs (8 to 16 atoms): 192 to 1,495 s each on 16 vCPUs (AMD EPYC, Intel Xeon).", "PBEsol single point and bands in VASP (8 atoms): 217 s on 32 vCPUs (AMD EPYC).", "PBEsol single point and bands with spin–orbit coupling in VASP (8 atoms): 1,530 s on 32 vCPUs (AMD EPYC).", "PBEsol elastic band in VASP, 2 runs (8 atoms): 1,880 to 3,093 s each on 32 vCPUs (AMD EPYC, Intel Xeon).", "PBEsol Berry phases in VASP (8 atoms): 1,012 s on 32 vCPUs (AMD EPYC).", "LDA relaxation in VASP, 6 runs (8 atoms): 173 to 1,547 s each on 16 vCPUs (AMD EPYC).", "LDA single point and bands in VASP (8 atoms): 214 s on 32 vCPUs (AMD EPYC).", "HSE06 single point in VASP, 4 runs (8 atoms): 918 to 1,457 s each on 32 vCPUs (AMD EPYC, Intel Xeon).", "r²SCAN+rVV10 single points with spin in VASP (8 atoms): 884 s on 32 vCPUs (Intel Xeon).", "r²SCAN+rVV10 single points with spin in VASP (8 atoms): 1,697 s on 16 vCPUs (AMD EPYC).", "HSE06 Berry phases in VASP (8 atoms): 1,964 s on 16 vCPUs (Intel Xeon).", "a search for other forms with the learned potential PET-MAD (16 atoms): 102 s on 16 vCPUs (AMD EPYC).", "r²SCAN+rVV10 single points in VASP (16 atoms): 160 s on 32 vCPUs (AMD EPYC).", "r²SCAN+rVV10 single points in VASP (8 atoms): 398 s on 16 vCPUs (AMD EPYC)."]}